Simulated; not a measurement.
{"formula": "SnTeSe", "space_group": "Pnma", "property": "optical response and colour of a metal", "method": {"name": "r²SCAN+rVV10", "program": "dft", "known_error": "In our tests on 21 metals, its reflectance near 633 nm missed the measured one by 4 percentage points in the median, but by 19 to 28 in copper, TiN and AuAl₂, and in an earlier test by 38 in VN."}, "notes": ["The spectrum is that of independent particles, without local fields or spin–orbit coupling. The free electrons' damping isn't calculated, but taken as 0.1 eV. The transitions between bands are smeared by 0.1 eV, and their lifetimes, which would smooth peaks and dips, are left out.", "A reflectance is a flat surface's at normal incidence, and the colour is that of its mirror reflection in daylight. They and ε are means over polarisations. The film is free-standing and has that mean ε, and the sunlight is AM1.5G. The sphere is far smaller than the wavelength, and a value for a range is a mean over photon energy. The dip is the lowest clear local minimum from 390 to 750 nm, and its place is only rough."], "caution": "Some of these results are doubtful; see the notes after them.", "structure": {"cell": {"a": 16.053, "b": 4.051, "c": 5.883}, "sites": [["Sn", "4c", 0.186, 0.25, 0.1432], ["Te", "4c", 0.4586, 0.25, 0.6414], ["Se", "4c", 0.1972, 0.25, 0.6793]], "relaxed_in": "r²SCAN+rVV10", "starting_structure": "a calculated one from the Alexandria database"}, "values": {"unscreened_plasma_energy_of_free_electrons_eV": null, "polarisation_of_plasmon_and_onset": "none, as they are those of the mean ε", "lowest_plasmon_eV": null, "interband_onset_eV": null, "reflectance_percent": {"450 nm": 45, "550 nm": 42, "633 nm": 45, "650 nm": 45}, "permittivity_at_633_nm": {"ε1": 6.4, "ε2": 14}, "dip_in_reflectance": {"wavelength_nm": 510, "reflectance_percent": 41}, "interband_ε2": {"0.5 eV": 26, "0.75 eV": 15, "1 eV": 22, "1.25 eV": 28, "1.5 eV": 21, "2 eV": 14, "3 eV": 15, "5 eV": 7.0}, "colour_CIELAB": {"L*": 71, "a*": 4, "b*": -3, "C*": 5}, "sunlight_absorbed_by_an_opaque_piece_percent": 51, "daylight_through_a_10_nm_film_percent": 33, "width_of_hyperbolic_range_eV": 0.0, "absorption_of_a_small_sphere_in_water_um2_per_um3": {"400 to 700 nm": 14, "700 to 1350 nm": 4.3}, "mean_interband_ε2_from_800_to_2500_nm": 22}, "ground_state": {"method": "r²SCAN+rVV10", "program": "dft", "energy_above_hull_meV_per_atom": 85, "magnetic_order": "none"}, "notes_on_the_results": {"notes": ["In this method it is a semimetal, whose few free carriers depend on how the Fermi level is smeared. Their plasma energy comes out about 1.1 eV (0.6 along a, 1.7 along b and 0.5 along c), which is too rough to count as a value, and the plasmon gets none either.", "Up to 8 eV, the mean ε₂ of the transitions between bands has a local peak of 29 at 1.2 eV. It is already over 1 at 0.3 eV, the lowest energy that is looked at, so no onset is given.", "At 633 nm, by axis, ε is 6.5 + 19i along a, −1.0 + 10i along b and 14 + 12i along c. Depending on the polarisation, it reflects 48% along a, 45% along b and 41% along c, a contrast of 7 points.", "The absorption of a small sphere of it in water has no strong, clear peak between 0.5 and 5 eV, but rises to 74 μm² per μm³ by 5 eV. The sphere's plasmon needs ε₁ near −3.5 and a small ε₂.", "From 2.64 eV to 4.42 eV, ε₁ is negative for one polarisation and positive for another, and that is the widest of several such stretches. But to count as hyperbolic it has to be larger in size than ε₂ in both, and no such range is 0.05 eV wide. Within that stretch it comes nearest at 3.76 eV, where ε is 0.28 + 8.8i along a, −4.9 + 11i along b and 3.4 + 12i along c."]}, "run_times": {"this_property": ["r²SCAN+rVV10 single point with independent-particle optics (12 atoms, 160 k-points, 80-point k-mesh for the optics, 196 bands, k·p interpolation between the k-points): 49 s on 16 vCPUs (AMD EPYC)."]}}